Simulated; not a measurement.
{"formula": "Cs6U5O12(AsO4)4", "space_group": "P-1", "property": "band gap", "method": {"name": "HSE06, without phonons or spin–orbit coupling, but for the values that name the coupling", "program": "dft", "known_error": ""}, "notes": ["The change that spin–orbit coupling makes to the gap is from HSE06 made self-consistent with it.", "HSE06's band edges weren't searched for again with the coupling, so its gap with that may really be narrower.", "Coordinates of k are in the reciprocal axes of the conventional cell."], "caution": "The crystal's structure or ground state is in some doubt; see the notes after the results.", "values": {"band_gap_eV": 4.18, "gap_type": "indirect, but nearly direct", "valence_top_at": "zone-boundary point k = (0, 0.5, 0)", "conduction_bottom_at": "zone-boundary point k = (0, 0, 0.5)", "least_direct_gap_eV": 4.2, "least_direct_gap_at": "zone-boundary point k = (0, 0, 0.5)", "band_gap_with_spin_orbit_eV": 3.82, "least_direct_gap_with_spin_orbit_eV": 3.84}, "structure": {"cell": {"a": 7.831, "b": 9.364, "c": 11.99, "alpha": 75.54, "beta": 73.59, "gamma": 86.7}, "sites": [["Cs", "2i", 0.3787, 0.2989, 0.0297], ["Cs", "2i", 0.4358, 0.3747, 0.3718], ["Cs", "2i", 0.4925, 0.1233, 0.7336], ["U", "1a", 0, 0, 0], ["U", "2i", 0.0116, 0.6239, 0.2216], ["U", "2i", 0.0493, 0.0161, 0.6557], ["As", "2i", 0.105, 0.6888, 0.5069], ["As", "2i", 0.1358, 0.6769, 0.8845], ["O", "2i", 0.0151, 0.4332, 0.1317], ["O", "2i", 0.0235, 0.7225, 0.3838], ["O", "2i", 0.0259, 0.7427, 0.0083], ["O", "2i", 0.0363, 0.424, 0.3763], ["O", "2i", 0.04, 0.1179, 0.8116], ["O", "2i", 0.0755, 0.8675, 0.5215], ["O", "2i", 0.1688, 0.8329, 0.7701], ["O", "2i", 0.1737, 0.0562, 0.265], ["O", "2i", 0.228, 0.391, 0.7327], ["O", "2i", 0.2385, 0.0153, 0.9814], ["O", "2i", 0.2524, 0.6339, 0.1765], ["O", "2i", 0.2724, 0.0844, 0.5733], ["O", "2i", 0.315, 0.6406, 0.4766], ["O", "2i", 0.3292, 0.6023, 0.891]], "relaxed_in": "r²SCAN", "starting_structure": "a measured one from the Crystallography Open Database"}, "ground_state": {"method": "r²SCAN", "program": "dft", "energy_above_hull_meV_per_atom": 0, "band_gap_eV": 2.41, "band_gap_with_spin_orbit_eV": 2.08, "magnetic_order": "none"}, "notes_on_the_results": {"notes": ["A uranyl group also absorbs light from about 2.5 eV (Skrodzki et al., 2018, Sci. Rep. 8, 11629), by an excitation within the group, which a band gap leaves out.", "The remaining notes are on the crystal's structure and ground state.", "The ground state's band edges weren't searched for again with spin–orbit coupling, so its gap with that may be too wide."]}, "run_times": {"this_property": ["HSE06 single point with band energies, 2 runs (43 atoms): 3.3 min (6 k-points, bands at 1 k-point) and 13 min (12 k-points, bands at 6 k-points) on 32 vCPUs (Intel Xeon).", "HSE06+SOC single point with band energies (43 atoms, 6 k-points, bands at 1 k-point): 28 min on 32 vCPUs (Intel Xeon).", "Together these used 24 vCPU-hours."]}}